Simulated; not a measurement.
{"material": "amorphous La₃₈Nb₃₄Hf₂₈ oxide", "family": "amorphous high-κ oxides", "design": {"base": "Hf", "second": "La", "second_percent": 38, "third": "Nb", "third_percent": 34, "fourth": null, "fourth_percent": 0, "nitrogen": 0}, "nominal_atomic_percent": {"Hf": 9.4, "La": 12.75, "Nb": 11.41, "O": 66.44}, "method": "One cell of this glass, which learned potentials quenched from the melt and DFT then relaxed. One cell's values scatter about the glass's. Springs kept the hot anions from pairing. So fast a quench leaves more disorder than a real glass has, and the composition may really crystallise or unmix. VASP then calculated the cells in r²SCAN+rVV10 at one k-point, without spin. A learned potential proposes how the ions follow a strain or a field, and directions in which it slides are pinned. That can leave one cell's modulus a fifth too high. The moduli are Voigt's averages, an upper bound. Neighbours are counted within 1.32 times the cation's usual distance to its three nearest anions, and their means are over the cations. The mean bond length averages each kind of bond's median. The formation energy is from the elements' crystals and molecules, with no correction. The electrons' responses are plain r²SCAN's. The spectrum is of independent electrons on a finer mesh, with the empty bands raised by HSE06's shift. Tauc's line is fitted where α is 30,000 to 200,000 per cm, and no gap is given where it ends well below the cells' lowest transitions. The index is at 633 nm, from ε∞ in a finite field, with that spectrum's dispersion.", "check_against_measurements": {"summary": "Against measurements on dense films and bulk glasses of oxides and oxynitrides, this method's mean error, and its root-mean-square error in a change, were: density 1% low and 5% (45 cases); Young's modulus 18% low and 21% (29 cases); index 1% high and 3% (34 cases); dielectric constant κ 3% low and 37% (76 cases); Tauc gap 13% low and 23% (31 cases, and 1 with no value). Over amorphous materials of all sorts, they were 1% high and 2% for 50 bond lengths, and 1% high and 13% for 53 coordination numbers. No formation energy or thermal conductivity was compared.", "properties": {"density": {"bar": "met", "least_change_taken_as_resolved": "12%"}, "Young's modulus": {"bar": "missed, with an error in a change of 21% (23% among films), against a bar of 11% and 64% for predicting no change", "least_change_taken_as_resolved": "26%"}, "refractive index": {"bar": "missed, with an error in a change of 4.1% among films, against a bar of 3.5% and 19% for predicting no change", "least_change_taken_as_resolved": "7%"}, "dielectric constant κ": {"bar": "missed, with an error in a change of 37% (45% among films), against a bar of 15% and 90% for predicting no change", "least_change_taken_as_resolved": "57%"}, "Tauc gap": {"bar": "missed, with an error in a change of 23%, against a bar of 9% and 39% for predicting no change", "least_change_taken_as_resolved": "26%"}, "mean bond length": {"bar": "missed, with an error in a change of 2.7% among films, against a bar of 2% and 22% for predicting no change", "least_change_taken_as_resolved": "4%"}, "mean coordination number": {"bar": "missed, with an error in a change of 13% (15% among films), against a bar of 10% and 69% for predicting no change", "least_change_taken_as_resolved": "17%"}}}, "known_limit": "In the comparison with measurements, five of nine films with much La or Zr had a calculated κ of 1.6 to 1.8 times the measured one, though two of LaLuO₃ had a third too little. So a rise in κ that comes from adding either may not be real.", "atoms_in_the_cell": {"Hf": 9, "La": 12, "Nb": 12, "O": 66}, "density_g_per_cm3": 6.547, "youngs_modulus_gpa": 105.181, "mean_coordination": 6.545, "mean_bond_length_angstrom": 2.226, "formation_energy_ev_per_atom": -3.466, "static_dielectric_constant": 23.852, "refractive_index": 2.133, "tauc_gap_ev": 4.439, "bulk_modulus_gpa": 112.412, "shear_modulus_gpa": 39.128, "electronic_dielectric_constant": 4.373, "hse06_gap_between_levels_at_gamma_ev": 4.256, "failures": [], "structure_from_the_learned_potential": {"cubic_cell_side_angstrom": 11.155, "positions_angstrom": {"Hf": [[5.982, 8.85, 4.133], [3.788, 0.04, 5.236], [9.944, 6.235, 10.164], [10.964, 4.573, 5.529], [0.066, 8.82, 8.82], [4.607, 1.391, 2.629], [5.146, 11.146, 10.84], [9.054, 3.345, 10.344], [1.225, 8.326, 5.81]], "La": [[6.605, 6.563, 1.422], [3.106, 9.374, 1.893], [5.501, 2.437, 7.981], [9.116, 7.705, 6.008], [1.357, 3.693, 1.963], [5.547, 6.233, 8.895], [10.851, 8.189, 2.137], [0.405, 0.515, 3.979], [0.178, 0.23, 0.172], [1.743, 4.923, 8.91], [9.606, 0.754, 7.857], [6.276, 4.636, 4.733]], "Nb": [[9.528, 5.237, 2.085], [3.289, 6.379, 3.617], [5.893, 10.033, 7.619], [2.388, 0.708, 8.178], [8.4, 4.093, 7.287], [7.631, 0.983, 5.035], [3.107, 8.701, 9.552], [4.197, 3.706, 10.995], [8.189, 8.856, 9.964], [7.587, 2.731, 1.931], [2.545, 3.108, 5.333], [7.68, 10.523, 2.002]], "O": [[4.27, 4.243, 8.986], [7.457, 9.046, 8.011], [3.357, 6.871, 9.594], [2.075, 7.024, 2.391], [5.198, 9.674, 5.809], [9.542, 0.699, 5.378], [9.72, 10.106, 9.522], [10.805, 4.36, 10.02], [7.734, 4.534, 2.756], [9.416, 8.046, 0.017], [6.863, 7.325, 4.989], [0.146, 6.477, 6.155], [4.311, 3.316, 5.907], [7.257, 10.132, 11.074], [0.546, 6.896, 9.4], [10.919, 8.502, 4.417], [3.386, 10.869, 9.488], [3.03, 1.543, 3.936], [2.149, 1.263, 6.251], [2.428, 4.327, 11.029], [4.963, 5.543, 3.117], [2.788, 7.041, 5.273], [6.086, 0.125, 9.004], [4.796, 8.685, 8.338], [4.39, 9.152, 11.013], [10.919, 5.968, 1.004], [3.724, 0.354, 1.083], [9.51, 3.272, 1.378], [4.511, 10.518, 3.395], [2.181, 9.97, 5.016], [6.284, 0.685, 1.446], [10.787, 9.187, 6.906], [4.438, 7.936, 3.225], [1.633, 4.204, 6.561], [2.314, 2.325, 8.877], [4.857, 2.018, 10.318], [5.694, 1.094, 4.67], [7.281, 0.206, 6.708], [2.016, 8.747, 7.864], [5.376, 5.154, 0.031], [9.45, 10.341, 1.619], [5.972, 2.907, 2.888], [10.76, 4.955, 3.517], [8.826, 6.877, 2.626], [0.951, 10.121, 2.158], [7.647, 2.796, 5.687], [4.294, 0.42, 7.199], [0.712, 11.135, 8.586], [6.908, 7.466, 10.294], [0.638, 1.627, 1.893], [9.983, 1.651, 10.078], [6.508, 4.678, 7.211], [10.149, 3.311, 6.972], [7.993, 2.569, 8.491], [3.745, 2.983, 1.566], [7.554, 10.237, 4.012], [8.654, 5.061, 8.877], [7.276, 2.798, 0.127], [9.414, 7.63, 8.664], [8.916, 5.268, 5.801], [8.491, 5.356, 0.285], [0.671, 2.857, 4.545], [2.629, 4.499, 3.921], [6.751, 8.862, 2.145], [1.48, 9.179, 10.507], [8.253, 1.238, 2.959]]}}, "structure_relaxed_by_dft": {"cubic_cell_side_angstrom": 11.136, "positions_angstrom": {"Hf": [[5.943, 8.864, 4.085], [3.773, 0.024, 5.228], [9.925, 6.227, 10.129], [10.936, 4.54, 5.53], [0.046, 8.805, 8.796], [4.616, 1.386, 2.643], [5.157, 11.129, 10.815], [9.004, 3.347, 10.346], [1.224, 8.323, 5.789]], "La": [[6.562, 6.558, 1.505], [3.111, 9.351, 1.854], [5.468, 2.433, 7.968], [9.113, 7.696, 5.856], [1.347, 3.707, 1.971], [5.569, 6.23, 8.926], [10.852, 8.174, 2.081], [0.391, 0.492, 3.937], [0.211, 0.238, 0.143], [1.74, 4.901, 8.913], [9.567, 0.771, 7.866], [6.283, 4.651, 4.762]], "Nb": [[9.506, 5.233, 2.08], [3.282, 6.378, 3.624], [5.87, 10.019, 7.581], [2.376, 0.692, 8.168], [8.364, 4.084, 7.296], [7.629, 0.963, 5.013], [3.098, 8.672, 9.512], [4.206, 3.693, 10.986], [8.165, 8.844, 9.928], [7.555, 2.735, 1.941], [2.538, 3.093, 5.331], [7.693, 10.527, 1.976]], "O": [[4.278, 4.243, 8.994], [7.415, 8.996, 8.04], [3.33, 6.844, 9.567], [2.048, 7.027, 2.408], [5.15, 9.617, 5.793], [9.521, 0.702, 5.383], [9.691, 10.101, 9.492], [10.77, 4.346, 10.001], [7.709, 4.549, 2.757], [9.477, 8.053, 11.111], [6.833, 7.305, 4.897], [0.178, 6.465, 6.058], [4.31, 3.301, 5.893], [7.26, 10.163, 11.053], [0.545, 6.873, 9.333], [10.894, 8.534, 4.379], [3.372, 10.859, 9.485], [3.034, 1.548, 3.935], [2.167, 1.256, 6.244], [2.425, 4.287, 11.028], [4.921, 5.477, 3.155], [2.872, 7.089, 5.286], [6.072, 0.117, 8.98], [4.79, 8.656, 8.322], [4.383, 9.131, 10.971], [10.922, 5.935, 1.009], [3.751, 0.348, 1.087], [9.462, 3.25, 1.387], [4.505, 10.471, 3.384], [2.162, 9.956, 4.965], [6.309, 0.739, 1.446], [10.762, 9.151, 6.873], [4.501, 7.867, 3.083], [1.619, 4.178, 6.572], [2.33, 2.319, 8.859], [4.848, 2.004, 10.299], [5.68, 1.049, 4.665], [7.278, 0.14, 6.681], [2.014, 8.767, 7.818], [5.346, 5.173, 0.071], [9.462, 10.349, 1.592], [5.976, 2.9, 2.956], [10.708, 4.899, 3.52], [8.857, 6.892, 2.656], [0.973, 10.111, 2.123], [7.604, 2.764, 5.737], [4.289, 0.379, 7.192], [0.687, 11.114, 8.565], [6.925, 7.465, 10.365], [0.638, 1.639, 1.869], [9.943, 1.652, 10.086], [6.483, 4.716, 7.218], [10.122, 3.303, 7.001], [7.942, 2.569, 8.512], [3.781, 2.971, 1.58], [7.554, 10.198, 4.011], [8.604, 5.057, 8.889], [7.2, 2.866, 0.143], [9.381, 7.615, 8.638], [8.897, 5.25, 5.8], [8.492, 5.361, 0.296], [0.665, 2.833, 4.552], [2.584, 4.522, 3.948], [6.752, 8.873, 2.115], [1.464, 9.139, 10.476], [8.247, 1.233, 2.978]]}}, "run_times": ["melt and quench on the learned potential PET-MAD-S 1.6 (with VASP's single points, to correct its pressure), 6 runs (98 to 101 atoms): 4,724 to 7,568 s each on 4 vCPUs (AMD EPYC, Intel Xeon).", "r²SCAN+rVV10 relaxation in VASP, 6 runs (98 to 101 atoms): 354 to 3,062 s each on 16 vCPUs (AMD EPYC, Intel Xeon).", "r²SCAN response to a field in VASP, 4 runs (98 to 101 atoms): 3,408 to 4,770 s each on 16 vCPUs (AMD EPYC).", "r²SCAN+rVV10 force constants in VASP, 4 runs (98 to 101 atoms): 729 to 1,323 s each on 16 vCPUs (AMD EPYC, Intel Xeon).", "r²SCAN+rVV10 elastic constants in VASP, 6 runs (98 to 101 atoms): 1,175 to 3,932 s each on 16 vCPUs (AMD EPYC, Intel Xeon).", "HSE06 levels in VASP, 4 runs (98 to 101 atoms): 340 to 676 s each on 16 vCPUs (AMD EPYC, Intel Xeon).", "r²SCAN optical spectrum in VASP, 4 runs (98 to 101 atoms): 776 to 1,699 s each on 16 vCPUs (AMD EPYC, Intel Xeon)."]}